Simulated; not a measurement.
{"formula": "MgPt9Zn2", "space_group": "P4/mmm", "property": "orbital make-up of the electronic states", "method": {"name": "r²SCAN, with Löwdin's projections of the states", "program": "our DFT code", "known_error": "In our tests on 61 crystals, our DFT code and VASP agreed within 0.05 eV on a centre and 1 point on a share nine times in ten, but another choice of orbitals often changes a share by 10 to 60% of itself, and typically moves a centre by 0.1 eV, or by 0.3 for an early metal's d and 0.7 for a metal's p."}, "notes": ["Our DFT code projects the states on free atoms' orbitals, made orthogonal by Löwdin's method, and our own script averages over energy, so counts and shares are approximate.", "A shell's centre is the mean energy of the middle 80% of its filled states, over all its element's atoms, and its marks are the means around their 10% and 90% points. Its count includes its share of the bonds, so a formally empty shell has one too.", "In our tests against measurement (in arXiv:1505.05245 and arXiv:2007.11150), r²SCAN put the d states of Zn and Cd 1.6 to 3.2 eV too high.", "Energies are from the Fermi level, and states are counted down to −12 eV, or −17 for Zn 3d. A shell may have gaps between its marks, so its centre is a mean and needn't be a level. Weight in a distant band can pull a mark far out, and the centre too.", "Densities of states are of both spins, and are converged to about 5%, except beside narrow peaks and in dips. Those at the Fermi level are averaged over about 0.1 eV, so beside a steep edge they take in its tail.", "The rest of the states lies in shells that aren't named, such as most elements' outer s, or in no orbital, as between the atoms. Most metals' empty p shells aren't projected on, so their neighbours' counts and shares take in part of that weight.", "These states are calculated without spin–orbit coupling, which would split Pt 5d."], "structure": {"cell": {"a": 3.907, "c": 11.716}, "sites": [["Mg", "1a", 0, 0, 0], ["Pt", "1c", 0.5, 0.5, 0], ["Pt", "2e", 0, 0.5, 0.5], ["Pt", "2h", 0.5, 0.5, 0.334], ["Pt", "4i", 0, 0.5, 0.1693], ["Zn", "2g", 0, 0, 0.3356]], "relaxed_in": "r²SCAN", "starting_structure": "a calculated one from the Alexandria database"}, "values": {"filled_shells": {"Pt 5d": {"electrons_per_atom": 9.0, "centre_eV": -3.34, "lower_mark_eV": -5.9, "upper_mark_eV": -1.1}, "Zn 3d": {"electrons_per_atom": 10.0, "centre_eV": -7.14, "lower_mark_eV": -7.5, "upper_mark_eV": -5.8}}, "states_at_the_fermi_level_per_eV_per_atom": 0.9, "mean_states_per_eV_per_atom_in_ranges_from_the_fermi_level": {"−1.5 to 0 eV": 0.91, "−0.3 to 0 eV": 0.79, "0 to 0.3 eV": 0.83, "0 to 1.5 eV": 0.35}, "shares_at_the_fermi_level_percent": {"Pt 5d": 75, "the rest": 25}, "states_at_the_fermi_level_per_eV_per_atom_of_its_element": {"Pt 5d": 0.9, "Zn 3d": 0.023}}, "ground_state": {"method": "r²SCAN", "program": "our DFT code", "energy_above_hull_meV_per_atom": 0, "magnetic_order": "none"}, "notes_on_the_results": {"notes": ["Within 1.5 eV of the Fermi level the density of states, per eV and atom and averaged over about 0.1 eV, is highest (1.75) at the lower end of that range. Within 1.5 eV of the Fermi level it is lowest (0.075) at the upper end of that range."]}, "run_times": {"this_property": ["Our DFT code, r²SCAN single point with density of states (12 atoms, 243 k-points, 1,734-point k-mesh for the density of states): 22 s on 16 vCPUs (AMD EPYC)."]}}